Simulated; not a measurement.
{"formula": "USnN", "space_group": "P4/nmm", "property": "band gap", "method": {"name": "HSE06, without phonons or spin–orbit coupling", "program": "dft", "known_error": "In our tests HSE06 left no gap in two magnets that are measured to have one of about 1 eV or more."}, "notes": ["The calculation keeps the crystal's symmetry, so it could miss a gap that needs orbitals or charges to order, or atoms to pair.", "The remaining notes are on the crystal's structure and ground state.", "A partly filled 5f shell has several states in r²SCAN, and a calculation can end in one that is up to 0.1 eV per atom above the lowest, with another gap and another ranking of the magnetic orders. In our tests, r²SCAN's volumes for metals with moments on uranium ran from 4% too small to 7% too large. In our tests against measurement, r²SCAN bound U₂N₃ too strongly, by 0.12 to 0.15 eV per atom, though it had UN's formation energy right.", "DFT can miss strong correlation in the 5f bands of uranium, so the real states at the Fermi level may be quite different.", "r²SCAN can give a metal moments that are too large, or that the real one lacks, and can choose the wrong order."], "caution": "Some of these results are doubtful; see the notes after them.", "values": {"band_gap_eV": 0.0}, "structure": {"origin_choice": 2, "cell": {"a": 3.969, "c": 7.832}, "sites": [["U", "2c", 0.25, 0.25, 0.1403], ["Sn", "2c", 0.25, 0.25, 0.5811], ["N", "2a", 0.75, 0.25, 0]], "relaxed_in": "r²SCAN", "starting_structure": "a guess, made by putting other elements into another crystal's structure, and relaxing or resizing it with learned potentials"}, "ground_state": {"method": "r²SCAN", "program": "dft", "energy_above_hull_meV_per_atom": 0, "band_gap_eV": 0.0, "band_gap_with_spin_orbit_eV": 0.0, "magnetic_order": "ferromagnetic"}, "notes_on_the_results": {"notes": ["Neither spin has a gap at the Fermi level in HSE06.", "HSE06's state is the lower of two that were found with the d or f orbitals filled differently, by 49 meV per atom.", "The remaining notes are on the crystal's structure and ground state.", "The ground state's moments on uranium are the spins alone, without the orbital moments that spin–orbit coupling brings. The real moments on uranium, and their order, may be quite different, and in many such metals they vanish."]}, "run_times": {"this_property": ["HSE06 single point with band energies, 4 runs (6 atoms, 128 k-points, bands at 9 k-points, spin-polarised): 2.8 to 6.7 min each on 16 vCPUs, summing to 22 min.", "PBEsol+U single point, 3 runs (6 atoms, 18 k-points, spin-polarised): 10 to 39 s each on 4 vCPUs (Intel Xeon), summing to 62 s.", "PBEsol+U search for the lowest filling of the orbitals (6 atoms, 18 k-points, spin-polarised, light settings): 80 s on 4 vCPUs (Intel Xeon).", "Together these used 5.9 vCPU-hours."]}}